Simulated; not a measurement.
{"material": "amorphous SiO₂/largely crystalline HfO₂ with an oxide layer of Sr, at 10.9×10¹⁴ cations/cm²", "family": "thinner and thicker dipole layers between amorphous silica and largely crystalline hafnia", "design": {"dopant": "Sr", "codopant": null, "share": 50, "cations": 12}, "added_cations_1e14_per_cm2": {"Sr": 10.88}, "method": "Learned potentials made this structure. NEP89 quenched the two films, and PET-MAD relaxed them, and then, with every mass set to 25 u, melted the middle of the stack at 5000 K, held it at 3200 K for 4.5 ps, cooled it to 1400 K in 9 ps and then to 100 K, and relaxed it. r²SCAN at 500 eV (PAW, Γ point, dipole correction) then relaxed it for up to 12 steps, towards 0.12 eV/Å. Atoms tagged 0 stayed where the potentials put them, and those tagged 2 moved as one body. The undoped stacks' and crystalline oxides' values were calculated beforehand in the DFT code, with the same PAW files. A threshold shift is the vacuum step of a blank, which is the same stack with a layer of HfO₂, less this stack's. The blank's layer has as many cations as this one. What HSE06 adds to the blank is taken from a blank with eight. No cell was tested for whether bonds still join the silica to the hafnia.", "check_against_measurements": "At this dose the method failed its check. With La, Al and Y, mean shifts from the blank were 0.37 V off, where predicting no shift gives 0.29, though the three came out in the measured order. From the stack with no layer, which wasn't the check's zero, they were 0.20 V off. The measured values were interpolated or scaled from other doses, and the other elements and quantities are unchecked at this one. Measured with Sr alone, in other stacks: the most negative of five caps of unknown dose (Kirsch et al., Applied Physics Letters, 2008), whose shifts were 0.25 to 0.6 V in size (Sivasubramani et al., VLSI Symposium 2007).", "limits": "There is no silicon channel, gate metal or fixed charge, and the layer was put at the interface by hand. The potentials have no explicit long-range electrostatics. PET-MAD's energies favour large dipoles more than r²SCAN's do, so it probably exaggerates differences between layers. The slab's free faces can set its gap. The melt's height is fixed by an assumed volume for each oxide, which the added thickness mostly repeats.", "note": "This is one small glass. Its step scatters from glass to glass by 0.6 to 1.2 V, depending on the layer, so only the mean of many is a prediction. A state's shares are as the DFT code divides it among the atoms, and another division would give other shares.", "zero_of_the_shifts": "The blank only adds HfO₂ to HfO₂, which should shift nothing, yet its vacuum step lies 0.41 ± 0.05 V from that of the stack with no layer, for an unknown cause. So the zero of these shifts is unsure by about that much, and those from the blank were mostly more negative than the measured ones.", "threshold_shift_of_all_cells_V": {"mean": -1.608, "standard_error": 0.092, "cells": 128, "mean_from_the_stack_with_no_layer": -1.198}, "r2SCAN": {"vacuum_step_hafnia_less_silica_eV": 0.63, "slab_gap_eV": 3.003, "highest_filled_state_shares": {"O": 0.91, "Si": 0.0, "Hf": 0.04, "Sr": 0.05}, "lowest_empty_state_shares": {"O": 0.71, "Si": 0.25, "Hf": 0.0, "Sr": 0.04}, "threshold_shift_V": -2.44, "largest_force_left_eV_per_angstrom": 0.117, "dopants": {"Sr": {"effective_coordination_number": 4.97, "oxygen_bond_angstrom": 2.503, "share_of_its_oxygens_on_Si": 0.44, "share_of_its_oxygens_on_Hf": 0.69}}, "Si_O_Si_bridges": 41, "oxygens_on_one_Si": 14, "O_O_bonds": 0}, "structure_from_the_learned_potentials": {"cell_angstrom": [10.5, 10.5, 31.0], "elements": "O Si Si Si O O O Si O O O Si Si O Si O Si Si Si O Si O O Si O O O Si Si O O O O O Si O O Si O O Si O O O O Si O O Si O O O O Si O Si O O O Si Si O O Si O O O O O O O O Hf O O Hf O O O O Hf O O Hf Hf O Hf O O O Hf O Hf O O O O O Hf O Hf O O O Hf O O Hf O O Hf Hf O O Hf O O O O Hf Hf O O O O Hf O Hf O O Hf O O O Hf O O O Hf O Hf O O Hf O Sr O O Sr O O Sr O O O Sr O Sr Sr Sr O Sr O O Sr Sr Sr Sr", "tags": "111000111110010001101110010110011100010110000011001010110000011100100001212122111212211222111112212121112212111121222211221111222212112222221121111111111111111111111111", "positions_angstrom": [[0.777, 2.618, 16.101], [4.482, 4.798, 16.244], [5.598, 6.773, 9.924], [1.159, 3.825, 6.266], [6.919, 7.622, 6.281], [6.469, 1.469, 6.503], [10.108, 4.248, 10.249], [9.805, 4.969, 11.718], [10.148, 10.284, 12.805], [8.34, 9.662, 10.983], [4.033, 10.33, 11.577], [8.874, 3.632, 6.591], [10.361, 4.846, 8.766], [8.02, 3.805, 16.119], [3.841, 4.795, 6.07], [1.033, 4.197, 7.852], [7.846, 0.888, 7.18], [7.494, 9.669, 9.61], [4.469, 9.529, 10.273], [4.77, 3.497, 5.67], [7.97, 6.544, 11.912], [10.035, 0.963, 10.402], [1.271, 8.156, 13.01], [8.081, 8.376, 7.165], [1.217, 0.791, 8.502], [0.122, 4.494, 12.952], [1.856, 8.238, 7.683], [6.897, 3.775, 17.29], [0.597, 10.44, 9.713], [8.982, 2.022, 6.884], [10.392, 9.069, 9.135], [7.745, 7.182, 13.334], [4.49, 7.892, 10.39], [9.596, 6.608, 11.531], [2.26, 1.358, 7.4], [3.602, 4.779, 7.669], [3.718, 9.927, 8.893], [9.155, 0.435, 11.685], [2.317, 4.683, 5.477], [8.101, 4.826, 11.9], [4.547, 4.147, 11.453], [7.567, 8.204, 8.725], [1.594, 2.268, 6.251], [10.159, 4.002, 5.64], [4.715, 6.122, 5.748], [6.066, 3.047, 6.554], [4.494, 9.004, 13.771], [5.992, 9.959, 10.011], [0.318, 7.854, 8.159], [0.245, 6.421, 8.932], [1.504, 9.91, 10.938], [8.157, 9.908, 6.624], [2.214, 0.067, 13.425], [4.162, 3.597, 8.611], [8.17, 1.553, 12.179], [3.868, 10.371, 13.228], [7.372, 3.883, 6.029], [3.384, 2.216, 8.212], [7.768, 0.681, 8.766], [3.17, 9.232, 7.517], [5.41, 7.195, 6.758], [5.252, 5.379, 10.581], [6.985, 7.095, 10.746], [1.166, 9.647, 12.536], [5.585, 6.609, 8.273], [2.811, 0.039, 6.623], [3.733, 3.586, 10.14], [9.612, 7.793, 7.038], [8.996, 4.578, 7.914], [4.389, 8.449, 6.826], [5.712, 3.369, 8.126], [4.586, 1.107, 13.949], [4.23, 10.476, 25.094], [9.724, 8.956, 21.545], [5.702, 10.477, 23.709], [4.797, 0.28, 21.623], [2.937, 8.733, 25.466], [8.222, 6.975, 23.515], [3.687, 6.649, 20.677], [3.156, 1.037, 16.589], [9.908, 3.364, 17.192], [8.226, 3.476, 23.516], [9.004, 3.996, 21.0], [4.23, 3.476, 25.097], [6.814, 5.229, 24.001], [4.436, 9.161, 20.541], [7.575, 0.113, 17.066], [5.697, 6.977, 23.707], [0.131, 1.726, 25.517], [0.13, 8.727, 25.52], [4.965, 1.301, 15.988], [1.661, 8.628, 21.847], [7.777, 5.335, 20.322], [9.096, 1.396, 17.363], [3.133, 7.622, 17.924], [2.977, 10.477, 23.508], [5.378, 8.725, 25.522], [1.633, 10.088, 19.53], [9.482, 3.476, 25.097], [0.907, 5.279, 21.951], [1.564, 5.231, 23.995], [1.407, 1.747, 21.883], [6.329, 5.396, 21.76], [3.096, 4.624, 17.081], [1.567, 1.728, 23.994], [0.446, 6.979, 23.704], [6.614, 8.808, 21.933], [6.817, 1.726, 24.002], [8.144, 8.889, 16.326], [6.659, 1.09, 21.628], [5.453, 7.264, 21.164], [0.194, 7.078, 21.417], [5.702, 3.477, 23.71], [9.53, 0.959, 21.024], [1.566, 8.729, 23.993], [0.451, 10.478, 23.703], [0.129, 5.228, 25.52], [5.375, 5.228, 25.523], [7.781, 4.236, 18.601], [0.516, 3.441, 20.998], [9.48, 6.977, 25.097], [8.228, 10.47, 23.516], [9.026, 6.772, 20.374], [0.972, 7.209, 19.607], [7.794, 10.028, 19.21], [8.087, 10.022, 21.18], [2.975, 3.479, 23.513], [9.485, 10.474, 25.096], [8.188, 5.229, 25.47], [8.191, 1.729, 25.472], [0.726, 10.444, 21.246], [2.935, 5.232, 25.466], [10.48, 5.387, 17.28], [6.428, 6.882, 19.533], [6.816, 8.727, 24.0], [2.97, 6.986, 23.511], [0.45, 3.479, 23.704], [2.938, 1.729, 25.465], [4.227, 6.978, 25.095], [5.379, 1.726, 25.523], [2.69, 8.23, 19.73], [0.686, 8.052, 16.494], [8.188, 8.726, 25.473], [1.726, 6.338, 16.914], [0.059, 2.914, 19.049], [10.187, 6.938, 14.396], [1.755, 5.915, 15.015], [4.116, 1.729, 20.677], [2.069, 3.588, 14.295], [4.584, 6.203, 15.476], [5.735, 3.153, 11.81], [3.371, 6.882, 13.49], [5.742, 4.917, 17.32], [3.585, 4.641, 12.597], [5.583, 10.099, 16.936], [9.452, 7.763, 18.152], [6.259, 2.285, 17.558], [4.081, 4.076, 21.397], [7.478, 2.952, 10.28], [5.446, 7.676, 17.32], [2.18, 3.918, 20.182], [8.058, 2.11, 19.643], [7.036, 0.943, 15.255], [4.812, 3.415, 15.419], [1.018, 0.074, 16.29], [2.577, 2.422, 18.48], [7.018, 2.963, 13.891], [6.888, 9.325, 14.083]]}, "structure_after_r2SCAN": {"cell_angstrom": [10.5, 10.5, 31.0], "elements": "O Si Si Si O O O Si O O O Si Si O Si O Si Si Si O Si O O Si O O O Si Si O O O O O Si O O Si O O Si O O O O Si O O Si O O O O Si O Si O O O Si Si O O Si O O O O O O O O Hf O O Hf O O O O Hf O O Hf Hf O Hf O O O Hf O Hf O O O O O Hf O Hf O O O Hf O O Hf O O Hf Hf O O Hf O O O O Hf Hf O O O O Hf O Hf O O Hf O O O Hf O O O Hf O Hf O O Hf O Sr O O Sr O O Sr O O O Sr O Sr Sr Sr O Sr O O Sr Sr Sr Sr", "tags": "111000111110010001101110010110011100010110000011001010110000011100100001212122111212211222111112212121112212111121222211221111222212112222221121111111111111111111111111", "positions_angstrom": [[0.79, 2.587, 16.088], [4.523, 4.83, 16.154], [5.599, 6.763, 9.925], [1.159, 3.825, 6.266], [6.919, 7.622, 6.281], [6.469, 1.469, 6.503], [10.124, 4.222, 10.234], [9.832, 4.936, 11.714], [10.155, 10.309, 12.779], [8.337, 9.653, 10.984], [4.053, 10.382, 11.537], [8.874, 3.632, 6.591], [10.361, 4.846, 8.766], [8.02, 3.794, 16.042], [3.841, 4.795, 6.07], [1.033, 4.197, 7.852], [7.846, 0.888, 7.18], [7.502, 9.671, 9.608], [4.48, 9.538, 10.267], [4.77, 3.497, 5.67], [7.999, 6.514, 11.893], [10.019, 0.962, 10.378], [1.245, 8.171, 12.982], [8.081, 8.376, 7.165], [1.217, 0.791, 8.502], [0.155, 4.456, 12.936], [1.856, 8.238, 7.683], [6.91, 3.786, 17.223], [0.594, 10.444, 9.713], [8.982, 2.022, 6.884], [10.392, 9.069, 9.135], [7.77, 7.166, 13.302], [4.512, 7.901, 10.39], [9.62, 6.572, 11.505], [2.26, 1.358, 7.4], [3.602, 4.779, 7.669], [3.718, 9.927, 8.893], [9.152, 0.44, 11.668], [2.317, 4.683, 5.477], [8.126, 4.798, 11.889], [4.515, 4.151, 11.446], [7.567, 8.204, 8.725], [1.594, 2.268, 6.251], [10.159, 4.002, 5.64], [4.715, 6.122, 5.748], [6.066, 3.047, 6.554], [4.489, 8.997, 13.681], [5.999, 9.961, 9.98], [0.318, 7.854, 8.159], [0.245, 6.421, 8.932], [1.51, 9.916, 10.923], [8.157, 9.908, 6.624], [2.236, 0.09, 13.369], [4.162, 3.597, 8.611], [8.156, 1.552, 12.147], [3.875, 10.388, 13.189], [7.372, 3.883, 6.029], [3.384, 2.216, 8.212], [7.768, 0.681, 8.766], [3.17, 9.232, 7.517], [5.41, 7.195, 6.758], [5.228, 5.364, 10.545], [7.005, 7.044, 10.723], [1.171, 9.669, 12.528], [5.585, 6.609, 8.273], [2.811, 0.039, 6.623], [3.71, 3.581, 10.13], [9.612, 7.793, 7.038], [8.996, 4.578, 7.914], [4.389, 8.449, 6.826], [5.712, 3.369, 8.126], [4.615, 1.101, 13.917], [4.27, 10.467, 24.976], [9.782, 8.936, 21.429], [5.742, 10.468, 23.592], [4.859, 0.25, 21.517], [2.977, 8.725, 25.349], [8.262, 6.967, 23.397], [3.752, 6.649, 20.514], [3.166, 1.062, 16.525], [9.911, 3.332, 17.141], [8.265, 3.468, 23.398], [9.046, 3.951, 20.898], [4.27, 3.468, 24.979], [6.854, 5.221, 23.883], [4.478, 9.151, 20.406], [7.568, 0.054, 17.029], [5.737, 6.969, 23.589], [0.171, 1.717, 25.4], [0.17, 8.719, 25.402], [4.973, 1.306, 15.965], [1.73, 8.634, 21.695], [7.824, 5.293, 20.258], [9.077, 1.363, 17.319], [3.15, 7.663, 17.791], [3.016, 10.469, 23.391], [5.418, 8.717, 25.404], [1.619, 10.086, 19.346], [9.522, 3.468, 24.98], [0.931, 5.271, 21.844], [1.603, 5.222, 23.877], [1.453, 1.726, 21.757], [6.366, 5.39, 21.655], [3.134, 4.675, 16.99], [1.607, 1.72, 23.876], [0.486, 6.971, 23.586], [6.625, 8.822, 21.812], [6.857, 1.718, 23.884], [8.03, 8.798, 16.281], [6.718, 1.087, 21.526], [5.51, 7.259, 21.028], [0.267, 7.066, 21.299], [5.742, 3.469, 23.592], [9.573, 0.932, 20.904], [1.606, 8.72, 23.875], [0.491, 10.47, 23.586], [0.168, 5.219, 25.402], [5.415, 5.219, 25.405], [7.813, 4.22, 18.523], [0.572, 3.428, 20.906], [9.52, 6.969, 24.979], [8.268, 10.462, 23.399], [9.087, 6.708, 20.323], [1.023, 7.177, 19.468], [7.815, 9.989, 19.127], [8.147, 9.999, 21.097], [3.014, 3.47, 23.395], [9.525, 10.466, 24.978], [8.228, 5.221, 25.353], [8.231, 1.72, 25.354], [0.768, 10.437, 21.111], [2.974, 5.224, 25.348], [10.459, 5.349, 17.238], [6.523, 6.877, 19.422], [6.855, 8.718, 23.882], [3.01, 6.978, 23.393], [0.489, 3.471, 23.587], [2.978, 1.721, 25.348], [4.267, 6.97, 24.977], [5.418, 1.718, 25.405], [2.733, 8.224, 19.618], [0.607, 8.025, 16.491], [8.228, 8.718, 25.355], [1.696, 6.348, 16.915], [0.123, 2.876, 18.965], [10.183, 6.983, 14.399], [1.734, 5.934, 15.013], [4.169, 1.698, 20.578], [2.104, 3.553, 14.332], [4.658, 6.213, 15.358], [5.709, 3.167, 11.806], [3.32, 6.888, 13.483], [5.779, 4.951, 17.235], [3.544, 4.658, 12.57], [5.567, 10.133, 16.961], [9.331, 7.607, 18.071], [6.234, 2.319, 17.512], [4.136, 4.063, 21.321], [7.445, 2.951, 10.304], [5.491, 7.68, 17.245], [2.232, 3.945, 20.107], [8.068, 2.083, 19.574], [7.036, 0.893, 15.219], [4.827, 3.425, 15.357], [1.011, 0.02, 16.709], [2.656, 2.514, 18.388], [7.012, 2.929, 13.878], [6.869, 9.287, 14.048]]}, "run_times": ["melt and quench of 2 cells with the learned potential PET-MAD, 64 runs (168 atoms): 3,206 to 5,577 s each on 4 vCPUs (AMD EPYC, Intel Xeon).", "r²SCAN relaxation, 128 runs (168 atoms): 98 to 1,326 s each on 16 vCPUs (AMD EPYC, Intel Xeon).", "HSE06 single point, 4 runs (168 atoms): 426 to 1,154 s each on 16 vCPUs (AMD EPYC, Intel Xeon)."]}